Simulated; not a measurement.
{"formula": "Mg2ZnP2", "space_group": "P3m1", "property": "point defect", "of": {"defect": "interstitial Mg"}, "method": {"name": "HSE06 supercell at one k-point, with the atoms held where r²SCAN left them after a search in PBEsol, and corrected for its size", "program": "VASP 6.6.1, with our DFT code for the band gap and the permittivities, and pydefect 0.10.1 for the correction"}, "notes": ["Charges from +2 to 0 were calculated, in a supercell of 50 atoms whose images lie 9.6 Å apart. There, at one mean-value k-point, away from Γ, VASP relaxed seven defect structures with PBEsol, and then, with r²SCAN, the best at each charge that the defect held. A relaxation stops, often at its first step in the second functional, once it is predicted to gain under 4 meV more in the first or 8 meV in the second, and that gain is counted. One that runs out of steps may have up to 50 meV left. The size correction (after Kumagai and Oba) uses a static permittivity of 22 to 26 by axis.", "Only its likeliest places were calculated, so a lower one may have been missed. Only the nearest neighbours are listed, so longer bonds may be left out.", "The remaining notes are on the crystal's structure and ground state.", "The gap in r²SCAN is typically 20 to 30% too narrow, by our tests."], "caution": "Some of these results are doubtful; see the notes after them.", "values": {"host_band_gap_eV": 1.65, "stable_charges": [2, 1, 0], "further_charges_may_be_stable": true, "transition_levels": [{"charges": "+2/+1", "above_valence_band_eV": null, "below_conduction_band_eV": null}, {"charges": "+1/0", "above_valence_band_eV": null, "below_conduction_band_eV": null}]}, "structure": {"cell": {"a": 4.015, "c": 6.551}, "sites": [["Mg", "1a", 0, 0, 0], ["Mg", "1b", "1/3", "2/3", 0.3596], ["Zn", "1c", "2/3", "1/3", 0.7272], ["P", "1a", 0, 0, 0.6099], ["P", "1c", "2/3", "1/3", 0.1335]], "relaxed_in": "r²SCAN", "starting_structure": "a calculated one from the Materials Project"}, "ground_state": {"method": "r²SCAN", "program": "our DFT code", "energy_above_hull_meV_per_atom": 15, "magnetic_order": "none"}, "notes_on_the_results": {"notes": ["VASP then ran HSE06 on three of the defect's structures and on the perfect cell, with the atoms held. Those are the states that were stable in r²SCAN or might become so, and the hybrid hasn't tested any other charge. The valence-band top is the perfect cell's highest level, moved by r²SCAN's step from its k-point to the true top, and the gap of 1.7 eV is HSE06's by our DFT code.", "A carrier is widely spread in the hybrid. In so small a cell its exchange with itself and the size correction then make its level too deep, so that isn't settled.", "As the Fermi level rises through the gap, the defect's charge goes from +2 to +1, then 0. (+2/+1) isn't settled, and came out 1.30 eV above the valence-band top and 0.35 eV below the conduction-band bottom. (+1/0) isn't settled, and came out 1.42 eV above the valence-band top and 0.23 eV below the conduction-band bottom. No negative state was found to be stable in the gap.", "Counting from the valence-band top, the study from r²SCAN's energies, in the same gap, has (+2/+1) at 1.33 eV; (+1/0) at 1.46 eV.", "At a charge of +2, it has 3 Zn at 2.67 Å, 4 Mg at 2.73 to 3.24 Å and 6 P at 2.74 to 2.86 Å. At a charge of +1, with one unpaired electron and 49% of the atoms' spin on four Zn and two Mg, it has 3 Zn at 2.69 Å, 6 P at 2.69 to 2.91 Å and 4 Mg at 2.78 to 3.19 Å, and 2 Zn atoms have moved 0.7 Å off their sites. At a charge of 0, it has 3 Zn at 2.66 to 2.70 Å, 6 P at 2.69 to 2.89 Å and 4 Mg at 2.79 to 3.22 Å.", "At a charge of +1 and 0 a carrier has a wide orbital, which in so small a cell gains up to 0.14 eV too much by exchange with itself, so it may be bound that much less.", "No run was made at a negative charge, since the search stops where PBEsol shows no level of the defect's own for more electrons, so such a state isn't ruled out."], "on_the_method": {"known_error": "This sort of defect wasn't checked systematically, but donors' levels deeper than 0.1 eV were 0.3 eV from measured ones on average, and anion vacancies' 0.5 eV."}}, "run_times": {"this_property": ["Our DFT code, r²SCAN single point (5 atoms, 144 k-points): 5 s on 4 vCPUs (AMD EPYC).", "Our DFT code, HSE06 single point with band energies (5 atoms, 196 k-points, bands at 3 k-points): 33 s on 16 vCPUs (AMD EPYC).", "Our DFT code, r²SCAN single point with band energies (5 atoms, 243 k-points, bands at 4 k-points): 6 s on 4 vCPUs (AMD EPYC).", "Our DFT code, r²SCAN DFPT Γ-point phonons, permittivity and Born charges with their ground state (5 atoms, 196 k-points, 600-point k-mesh for the density and further k-points of its own for the field's response): 52 s on 4 vCPUs (AMD EPYC 9R45).", "pydefect, finite-size charge corrections, 9 runs: 2 to 3 s each on 4 vCPUs (AMD EPYC), summing to 26 s.", "Its runs, timed or not, include those on the perfect crystal, and the semilocal search for the defect's structures."]}}